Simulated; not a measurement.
{"formula": "Au4BiSb3", "space_group": "Pm-3m", "property": "electric field gradients and quadrupole couplings", "method": {"name": "r²SCAN", "program": "dft", "known_error": "These runs use's own PAW data, which differ from the ground state's."}, "notes": ["The gradients are for atoms at rest. Vzz is the tensor's principal value of largest size. A coupling is the size of eQVzz/h, for the isotope's tabulated quadrupole moment Q (Stone, IAEA, INDC(NDS)-0833, 2021). A site's number counts its element's sites in the structure's order.", "Spin–orbit coupling is left out, which can move the gradients at and beside Au, Bi and Sb. In our tests it moved some heavy elements' by next to nothing, and Bi's in Bi₂Se₃ by over half."], "caution": "Some of these results are doubtful; see the notes after them.", "values": {"sites": {"Au1": {"Vzz_1e21_V_per_m2": 0.0}, "Au2": {"Vzz_1e21_V_per_m2": 3.37, "asymmetry": 0.0, "Vzz_axis": "along ⟨100⟩ (towards a neighbouring Bi)", "isotope": "197Au", "quadrupole_coupling_size_MHz": 44.5, "highest_NQR_line_MHz": 22.3}, "Bi": {"Vzz_1e21_V_per_m2": 0.0}, "Sb": {"Vzz_1e21_V_per_m2": -1.31, "asymmetry": 0.0, "isotope": "121Sb", "quadrupole_coupling_size_MHz": 17.2, "highest_NQR_line_MHz": 5.15}}}, "structure": {"cell": {"a": 5.75}, "sites": [["Au", "1a", 0, 0, 0], ["Au", "3c", 0, 0.5, 0.5], ["Bi", "1b", 0.5, 0.5, 0.5], ["Sb", "3d", 0.5, 0, 0]], "relaxed_in": "r²SCAN", "starting_structure": "a calculated one from the Alexandria database"}, "ground_state": {"method": "r²SCAN", "program": "dft", "energy_above_hull_meV_per_atom": 38, "magnetic_order": "none"}, "notes_on_the_results": {"notes": ["At Au2, a coarser mesh of k-points changes the gradient by 5%.", "By Löwdin's projections in the DFT code, Au2's d orbitals hold 9.63 electrons, and dxy + dx²−y² − (dxz + dyz)/2 − dz² is 0.00, with z along the axis of Vzz. These counts move charge from anions to cations, so they compare only between sites with like neighbours, and to about 0.03 electron. A positive imbalance makes Vzz more positive, but uneven p orbitals, which aren't counted, often outweigh it.", "The gradient at Au2 is less sure than the known error says. Those of linear gold(I) were 11 to 38% too small, and those of square-planar gold(III) up to 1.9 mm/s off, most of all where the measured one is near zero.", "At Sb, a coarser mesh of k-points may change the gradient by up to a quarter, or by 0.04 × 10²¹ V/m² where it is small."]}, "run_times": {"this_property": ["r²SCAN single point with electric field gradients (8 atoms, 2,000 k-points): 53 s on 4 vCPUs (Intel Xeon).", "r²SCAN single point with electric field gradients on a coarser k-mesh as a check (8 atoms, 11×11×11 k-mesh): 17 s on 4 vCPUs (Intel Xeon).", "r²SCAN single point (8 atoms, 500 k-points): 7 s on 4 vCPUs (AMD EPYC).", "Together these used 5.1 vCPU-minutes."]}}